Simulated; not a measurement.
{"formula": "Sr3Pb3Cu3O8Cl", "space_group": "Pm", "property": "electric field gradients and quadrupole couplings", "method": {"name": "r²SCAN+U+rVV10 (U = 3 eV on Cu)", "program": "dft", "known_error": "In our tests on 74 crystals, none a known magnet or with a U, 83 quadrupole couplings lay typically 10% from the measured ones, but small ones can be far off, and in four salts with nearly degenerate d orbitals Fe's Mössbauer splittings were mostly 1.6 to 3 times too large."}, "notes": ["The gradients are for atoms at rest. Vzz is the tensor's principal value of largest size. A coupling is the size of eQVzz/h, for the isotope's tabulated quadrupole moment Q (Stone, IAEA, INDC(NDS)-0833, 2021). A site's number counts its element's sites in the structure's order.", "Spin–orbit coupling is left out, which can move the gradients at and beside Pb. In our tests it moved some heavy elements' by next to nothing, and Bi's in Bi₂Se₃ by over half.", "We haven't compared a gradient at Pb1, Pb2 and Pb3 with measurement, so the known error doesn't cover it.", "The gradients are those of the magnetic state, whose order, uneven filling of the orbitals or slight distortion can give a site a gradient or an asymmetry that the structure's symmetry forbids. Where it makes a site's atoms differ, the largest is given. An NQR line leaves out the hyperfine field of that order, which would split it.", "The remaining notes are on the crystal's structure and ground state.", "r²SCAN+U+rVV10 can choose the wrong magnetic order, or give one to a crystal that really has none."], "caution": "Some of these results are doubtful; see the notes after them.", "structure": {"cell": {"a": 3.856, "b": 3.823, "c": 19.504, "beta": 91.03}, "sites": [["Sr", "1a", 0, 0, 0], ["Sr", "1a", 0.0357, 0, 0.3768], ["Sr", "1a", 0.0525, 0, 0.5515], ["Pb", "1a", 0.0174, 0, 0.1789], ["Pb", "1b", 0.5193, 0.5, 0.8668], ["Pb", "1b", 0.5355, 0.5, 0.6886], ["Cu", "1a", 0.0268, 0, 0.7792], ["Cu", "1b", 0.5094, 0.5, 0.0929], ["Cu", "1b", 0.5437, 0.5, 0.4633], ["O", "1a", 0.1411, 0, 0.6871], ["O", "1a", 0.511, 0, 0.1072], ["O", "1a", 0.5426, 0, 0.454], ["O", "1a", 0.9149, 0, 0.8725], ["O", "1b", 0.0106, 0.5, 0.1061], ["O", "1b", 0.043, 0.5, 0.455], ["O", "1b", 0.4958, 0.5, 0.9791], ["O", "1b", 0.5569, 0.5, 0.5806], ["Cl", "1b", 0.5279, 0.5, 0.2918]], "relaxed_in": "r²SCAN+U+rVV10 (U = 3 eV on Cu)", "starting_structure": "a calculated one from the Materials Project"}, "values": {"sites": {"Sr1": {"Vzz_1e21_V_per_m2": -1.71, "asymmetry": 0.09, "isotope": "87Sr", "quadrupole_coupling_size_MHz": 12.6, "highest_NQR_line_MHz": 2.1}, "Sr2": {"Vzz_1e21_V_per_m2": 0.52, "asymmetry": 0.98, "isotope": "87Sr", "quadrupole_coupling_size_MHz": 3.86, "highest_NQR_line_MHz": 0.59}, "Sr3": {"Vzz_1e21_V_per_m2": -1.4, "asymmetry": 0.15, "isotope": "87Sr", "quadrupole_coupling_size_MHz": 10.3, "highest_NQR_line_MHz": 1.71}, "Pb1": {"Vzz_1e21_V_per_m2": -26.6, "asymmetry": 0.03}, "Pb2": {"Vzz_1e21_V_per_m2": -45.3, "asymmetry": 0.15}, "Pb3": {"Vzz_1e21_V_per_m2": -65.2, "asymmetry": 0.1}, "Cu1": {"Vzz_1e21_V_per_m2": -12.1, "asymmetry": 0.05, "Vzz_axis": "towards a neighbouring O", "isotope": "63Cu", "quadrupole_coupling_size_MHz": 64.6, "highest_NQR_line_MHz": 32.3}, "Cu2": {"Vzz_1e21_V_per_m2": -12.5, "asymmetry": 0.04, "Vzz_axis": "along c", "isotope": "63Cu", "quadrupole_coupling_size_MHz": 66.3, "highest_NQR_line_MHz": 33.2}, "Cu3": {"Vzz_1e21_V_per_m2": -10.1, "asymmetry": 0.05, "Vzz_axis": "along c", "isotope": "63Cu", "quadrupole_coupling_size_MHz": 53.8, "highest_NQR_line_MHz": 26.9}, "O1": {"Vzz_1e21_V_per_m2": -3.05, "asymmetry": 0.85, "isotope": "17O", "quadrupole_coupling_size_MHz": 1.89, "highest_NQR_line_MHz": 0.513}, "O2": {"Vzz_1e21_V_per_m2": 5.49, "asymmetry": 0.12, "isotope": "17O", "quadrupole_coupling_size_MHz": 3.4, "highest_NQR_line_MHz": 1.02}, "O3": {"Vzz_1e21_V_per_m2": 10.3, "asymmetry": 0.42, "isotope": "17O", "quadrupole_coupling_size_MHz": 6.37, "highest_NQR_line_MHz": 1.85}, "O4": {"Vzz_1e21_V_per_m2": -2.58, "asymmetry": 0.46, "isotope": "17O", "quadrupole_coupling_size_MHz": 1.6, "highest_NQR_line_MHz": 0.462}, "O5": {"Vzz_1e21_V_per_m2": 5.45, "asymmetry": 0.13, "isotope": "17O", "quadrupole_coupling_size_MHz": 3.37, "highest_NQR_line_MHz": 1.01}, "O6": {"Vzz_1e21_V_per_m2": 10.3, "asymmetry": 0.41, "isotope": "17O", "quadrupole_coupling_size_MHz": 6.4, "highest_NQR_line_MHz": 1.86}, "O7": {"Vzz_1e21_V_per_m2": 5.05, "asymmetry": 0.1, "isotope": "17O", "quadrupole_coupling_size_MHz": 3.13, "highest_NQR_line_MHz": 0.936}, "O8": {"Vzz_1e21_V_per_m2": 6.55, "asymmetry": 0.09, "isotope": "17O", "quadrupole_coupling_size_MHz": 4.05, "highest_NQR_line_MHz": 1.21}, "Cl": {"Vzz_1e21_V_per_m2": 0.38, "asymmetry": 0.91, "isotope": "35Cl", "quadrupole_coupling_size_MHz": 0.751, "highest_NQR_line_MHz": 0.424}}}, "ground_state": {"method": "r²SCAN+U+rVV10", "program": "dft", "energy_above_hull_meV_per_atom": 22, "magnetic_order": "antiferromagnetic"}, "notes_on_the_results": {"notes": ["By Löwdin's projections, Cu1's d orbitals hold 9.69 electrons, and dxy + dx²−y² − (dxz + dyz)/2 − dz² is +0.24, with z along the axis of Vzz; Cu2's d orbitals hold 9.34 electrons, and dxy + dx²−y² − (dxz + dyz)/2 − dz² is −0.55, with z along the axis of Vzz; Cu3's d orbitals hold 9.32 electrons, and dxy + dx²−y² − (dxz + dyz)/2 − dz² is −0.55, with z along the axis of Vzz. These counts move charge from anions to cations, so they compare only between sites with like neighbours, and to about 0.03 electron. A positive imbalance makes Vzz more positive, but uneven p orbitals, which aren't counted, often outweigh it.", "At Sr1, Sr2, Sr3, Pb1, Pb2, Pb3, O1, O2, O3, O4, O5, O6, O7, O8 and Cl, a coarser mesh of k-points may change the gradient by up to a quarter, or by 0.04 × 10²¹ V/m² where it is small.", "Where the asymmetry is near 1, Vzz's sign and axis say little.", "The remaining notes are on the crystal's structure and ground state.", "The electrons with a U may settle in several states, and this is the lowest that a search found in this cell.", "The crystal comes out as a metal with its U, which suits insulators: a U favours moments, and an order of charges or orbitals that would open a gap can be missed."]}, "run_times": {"this_property": ["r²SCAN+U+rVV10 single point with electric field gradients, 2 runs (36 atoms, spin-polarised): 11 min (120 k-points) and 16 min (192 k-points) on 16 vCPUs (Intel Xeon).", "r²SCAN+U+rVV10 single point (36 atoms, 192 k-points, spin-polarised): 18 min on 16 vCPUs (Intel Xeon).", "Together these used 12 vCPU-hours."]}}